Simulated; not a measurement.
{"formula": "SbAsSe3", "space_group": "Pnma", "property": "point defect", "of": {"defect": "Sb vacancy"}, "method": {"name": "r²SCAN+rVV10 supercell at one k-point, searched from several starting structures in PBEsol, corrected for its size, and set against HSE06's band edges", "program": "VASP 6.6.1, with our DFT code for the band edges and the permittivity, and pydefect 0.10.1 for the correction"}, "notes": ["Charges from +1 to −3 were calculated, in a supercell of 60 atoms whose images lie 9.6 Å apart. There, at one mean-value k-point, away from Γ, VASP relaxed 30 defect structures with PBEsol, and then, with r²SCAN+rVV10, the best at each charge that the defect held. A relaxation stops, often at its first step in the second functional, once it is predicted to gain under 4 meV more in the first or 8 meV in the second, and that gain is counted. One that runs out of steps may have up to 50 meV left. The size correction (after Kumagai and Oba) uses a static permittivity of 23 to 132 by axis.", "At a charge of −1 or above, the vacancy's holes can bond the anions around it in many ways. So further starting structures brought those anions together, or moved one towards the empty site. The most promising new structures, if any, were also relaxed in r²SCAN+rVV10, and count where it finds them clearly lower. A still lower one isn't ruled out.", "The remaining notes are on the crystal's structure and ground state.", "Without spin–orbit coupling, a narrow gap in r²SCAN+rVV10 of a compound of Sb, Te, Hg or Tl can be too wide as well as too narrow."], "caution": "Some of these results are doubtful; see the notes after them.", "structure": {"cell": {"a": 9.62, "b": 3.872, "c": 13.866}, "sites": [["Sb", "4c", 0.0293, 0.25, 0.1361], ["As", "4c", 0.1468, 0.25, 0.555], ["Se", "4c", 0.1656, 0.25, 0.9725], ["Se", "4c", 0.2991, 0.25, 0.7099], ["Se", "4c", 0.5023, 0.25, 0.1199]], "relaxed_in": "r²SCAN+rVV10", "starting_structure": "a calculated one from the Alexandria database"}, "values": {"host_band_gap_eV": 0.93, "stable_charges": [1, -3], "further_charges_may_be_stable": true, "transition_levels": [{"charges": "+1/-3", "above_valence_band_eV": 0.34, "below_conduction_band_eV": 0.6}], "formation_energy_with_fermi_level_at_valence_band_top_eV": {"+1": 0.54, "-1": 1.28, "-3": 1.88}, "formation_energy_with_fermi_level_in_mid_gap_eV": 0.48, "growth_for_these_energies": {"favours_the_defect": "most", "chemical_potentials_from_elements_at_0_K_eV": {"Sb": -0.71}, "in_equilibrium_with": ["the phases into which the crystal would decompose, in its place", "solid Sb₂Se₃ from the Materials Project", "solid SbSe₂ (structure by analogy)"]}, "opposite_growth": {"chemical_potentials_from_elements_at_0_K_eV": {"Sb": -0.38}, "in_equilibrium_with": ["the phases into which the crystal would decompose, in its place", "elemental As", "solid As₂Se₃ from the Materials Project", "solid Sb₂Se₃ from the Materials Project"], "adds_to_formation_energy_eV": 0.33}}, "ground_state": {"method": "r²SCAN+rVV10", "program": "our DFT code", "energy_above_hull_meV_per_atom": 14, "magnetic_order": "none"}, "notes_on_the_results": {"notes": ["Aligned by the mean electrostatic potential, HSE06's valence-band top lies 0.14 eV below r²SCAN+rVV10's, and its conduction-band bottom 0.14 eV above r²SCAN+rVV10's, whose gap is 0.65 eV with the supercell's settings. These values leave out spin–orbit coupling, which narrows the ground state's gap by 0.03 eV. Unless it is said below, a deep level stays put while those edges move, so its depth changes by that edge's shift.", "The level (+1/−3) is where those two charges cross, but the charge 0 may be stable between them, since its hole might trap itself in so polar a crystal, and no distortion that would trap it was calculated. The charge of +1 may not be stable at all, since the state at a charge of 0 may lie lower.", "At a charge of −3, its 5 nearest Se (at first 2.62 to 3.09 Å away) move about 0.05 Å outwards. At a charge of +1, one Se atom nearby moves 2.3 Å, into the empty site, and then has 4 Se at 2.49 to 2.95 Å.", "At a charge of −1 it or the atoms near it can rearrange, but the best such structure that was found misses being stable by 0.07 eV where it comes nearest: one Se atom nearby moves 1.1 Å towards the site, and then has 1 Se at 2.37 Å, 1 Sb at 2.75 Å and 1 As at 2.86 Å, while one other Se atom moves 0.7 Å towards the site.", "These energies put the crystal 14 meV per atom above its competing phases of other formulas, which is within the functional's error, so it is taken as level with them, which narrows the chemical potentials' range or fixes them.", "These further numbers aren't settled. By r²SCAN+rVV10's own states, at +1, 0, −1 and −3, without the trapped one, (0/−1) lies 0.08 eV inside the valence band, and (+1/−3) lies 0.34 eV above the valence-band top. The distortion that traps the hole costs 0.60 eV, so that its light would peak at 0.29 eV.", "With the Fermi level at the valence-band top, the formation energy is 1.84 eV at a charge of −2. By these runs that charge is never stable.", "With the Fermi level less than 0.31 eV below the conduction-band bottom its energy is below zero, so it would form until it had pushed the Fermi level back.", "At a charge of +1 it has in effect become Se on Sb's site beside a vacancy of Se. No barrier to that change was calculated, so a plain vacancy may persist, with other levels. Only the nearest neighbours are listed, so longer bonds may be left out."], "on_the_method": {"known_error": "This sort of defect wasn't checked systematically, but donors' levels deeper than 0.1 eV were 0.4 eV from measured ones on average, and anion vacancies' 0.6 eV; formation energies were 0.5 eV off for Schottky and Frenkel pairs, nearly all in halides, and a like calculation of neutral oxygen vacancies was 0.8 eV off."}}, "run_times": {"this_property": ["Our DFT code, r²SCAN single point, 2 runs (20 atoms): 14 s (20 k-points) and 42 s (72 k-points) on 4 vCPUs.", "Our DFT code, r²SCAN single point with band energies (20 atoms, 48 k-points, bands at 75 k-points): 3 s on one H100 GPU.", "Our DFT code, r²SCAN single point with band energies, 4 runs (20 atoms, 48 k-points): from 17 s (bands at 17 k-points) to 67 s (bands at 24 k-points) on 4 vCPUs, summing to 2.1 min.", "Our DFT code, HSE06 single point with band energies (20 atoms, 32 k-points, bands at 9 k-points): 10 min on 32 vCPUs (Intel Xeon).", "Our DFT code, r²SCAN single point with band energies (20 atoms, 48 k-points, bands at 4 k-points): 35 s on 4 vCPUs (Intel Xeon 6975P-C).", "Our DFT code, r²SCAN DFPT Γ-point phonons, permittivity and Born charges with their ground state (20 atoms, 72 k-points, further k-points of its own for the field's response): 14 s on one H100 GPU.", "pydefect, finite-size charge corrections, 34 runs: 2 to 4 s each on 4 vCPUs, summing to 98 s.", "Its runs, timed or not, include those on the perfect crystal, and any on an element, but not those behind its hull of competing phases."]}}